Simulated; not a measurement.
{"formula": "Cs6H3ClF2", "space_group": "C2/m", "property": "electric field gradients and quadrupole couplings", "method": {"name": "r²SCAN+rVV10", "program": "dft", "known_error": "In our tests on 74 crystals, 83 quadrupole couplings of various elements lay typically 10% from the measured ones, and within 25% four times in five, though small ones can be far off."}, "notes": ["The gradients are for atoms at rest. Vzz is the tensor's principal value of largest size. A coupling is the size of eQVzz/h, for the isotope's tabulated quadrupole moment Q (Stone, IAEA, INDC(NDS)-0833, 2021). A site's number counts its element's sites in the structure's order.", "Our tests had no ²H.", "The remaining notes are on the crystal's structure and ground state.", "The gap in r²SCAN+rVV10 is typically 20 to 30% too narrow, by our tests."], "caution": "Some of these results are doubtful; see the notes after them.", "structure": {"cell": {"a": 19.39, "b": 4.423, "c": 8.968, "beta": 103.34}, "sites": [["Cs", "4i", 0.1699, 0, 0.0729], ["Cs", "4i", 0.1754, 0, 0.6047], ["Cs", "4i", 0.4924, 0, 0.2201], ["H", "2a", 0, 0, 0], ["H", "4i", 0.3372, 0, 0.6713], ["Cl", "2c", 0, 0, 0.5], ["F", "4i", 0.3285, 0, 0.1576]], "relaxed_in": "r²SCAN+rVV10", "starting_structure": "a calculated one from the Alexandria database"}, "values": {"sites": {"Cs1": {"Vzz_1e21_V_per_m2": -1.84, "asymmetry": 0.89, "isotope": "133Cs", "quadrupole_coupling_size_MHz": 0.152, "highest_NQR_line_MHz": 0.03}, "Cs2": {"Vzz_1e21_V_per_m2": -4.4, "asymmetry": 0.03, "isotope": "133Cs", "quadrupole_coupling_size_MHz": 0.365, "highest_NQR_line_MHz": 0.078}, "Cs3": {"Vzz_1e21_V_per_m2": 3.04, "asymmetry": 0.27, "isotope": "133Cs", "quadrupole_coupling_size_MHz": 0.252, "highest_NQR_line_MHz": 0.054}, "H1": {"Vzz_1e21_V_per_m2": -0.048, "asymmetry": 0.61, "isotope": "2H", "quadrupole_coupling_size_MHz": 0.0033, "highest_NQR_line_MHz": 0.003}, "H2": {"Vzz_1e21_V_per_m2": 0.021, "asymmetry": 0.71, "isotope": "2H", "quadrupole_coupling_size_MHz": 0.0015, "highest_NQR_line_MHz": 0.0014}, "Cl": {"Vzz_1e21_V_per_m2": 0.34, "asymmetry": 0.1, "Vzz_axis": "at 36° to its shortest bond (to Cs)", "isotope": "35Cl", "quadrupole_coupling_size_MHz": 0.675, "highest_NQR_line_MHz": 0.338}, "F": {"Vzz_1e21_V_per_m2": -0.124, "asymmetry": 0.32}}}, "ground_state": {"method": "r²SCAN+rVV10", "program": "dft", "energy_above_hull_meV_per_atom": 34, "magnetic_order": "none"}, "notes_on_the_results": {"notes": ["By Löwdin's projections, Cl's p orbital along the axis of Vzz holds 1.80 electrons, and the two across it 1.81 each on average. These counts move charge from anions to cations, so they compare only between sites with like neighbours, and to about 0.03 electron. In our tests an imbalance of under 0.2 electron followed the gradient poorly.", "Where the asymmetry is near 1, Vzz's sign and axis say little."]}, "run_times": {"this_property": ["r²SCAN+rVV10 single point with electric field gradients (12 atoms, 120 k-points): 13 s on 16 vCPUs (Intel Xeon).", "r²SCAN+rVV10 single point (12 atoms, 120 k-points): 12 s on 16 vCPUs (Intel Xeon).", "Together these used 6.7 vCPU-minutes."]}}